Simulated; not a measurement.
{"formula": "SnSe5", "space_group": "C2/m", "property": "surface energy and band edges", "of": {"face": "(0 0 1)", "terminations": ["Se, with Se at 0.73 Å and Se at 1.47 Å beneath it as cut", "Se, with Sn at 0.79 Å beneath it as cut"]}, "method": {"name": "r²SCAN+rVV10 on a slab, with HSE06 for the band edges that are marked so", "program": "dft", "known_error": "In our tests on ten faces, ionisation energies were on average 0.4 eV off in HSE06 and 0.8 in r²SCAN, and up to 1.1 and 1.7 too low (MgO), and seven faces' affinities 0.3 and 0.4 eV off on average, and up to 0.9 and 1.2; the surface energy is untested."}, "notes": ["The band edges are the crystal's own, and leave out the face's states in the gap, which either side may hold.", "Layers, chains or molecules can stay where the learned potential left them, with forces under the limit, so the outer atoms' moves are unsure.", "The cut breaks 4.2 Se–Se (2.66 Å) and 4.2 Sn–Se (2.71 Å) bonds per nm², for the two new faces together.", "The slab's two sides differ, so its energy and stress are their means, and any pair of numbers is in the order of the terminations.", "The slab is bare and stoichiometric. A learned potential (PET-OMat) chose its cut and starting positions, from which r²SCAN+rVV10 relaxed it, with its middle held. A reconstruction may have been missed.", "The values leave out spin–orbit coupling."], "caution": "Some of these results are doubtful; see the notes after them.", "values": {"mean_surface_energy_J_per_m2": 0.27, "ionisation_energy_eV": [5.65, 6.26], "electron_affinity_eV": [5.15, 5.77], "ionisation_energy_hse06_eV": [5.81, 6.42], "electron_affinity_hse06_eV": [5.04, 5.64], "filled_surface_states_above_valence_top_eV": 0.41, "mean_tensile_surface_stress_averaged_over_directions_N_per_m": -1.4, "outer_atoms_move_out_from_slab_middle_A": [{"Se": -1.17}, {"Se": 0.44}]}, "structure": {"cell": {"a": 12.601, "b": 3.793, "c": 6.462, "beta": 100.25}, "sites": [["Sn", "2a", 0, 0, 0], ["Se", "2d", 0, 0.5, 0.5], ["Se", "4i", 0.127, 0, 0.3845], ["Se", "4i", 0.372, 0, 0.1244]], "relaxed_in": "r²SCAN+rVV10", "starting_structure": "a calculated one from the Open Quantum Materials Database", "slab": {"atoms": 24, "thickness_A": 25.4, "surface_cell": {"a": 3.79, "b": 6.58, "gamma": 73.3}}}, "ground_state": {"method": "r²SCAN+rVV10", "program": "dft", "energy_above_hull_meV_per_atom": 102, "magnetic_order": "none"}, "notes_on_the_results": {"notes": ["Relaxing forms new Se–Se bonds of 2.37 Å in place of severed ones.", "It moves Se atoms by up to 2.1 Å, so the values are of a face that has rearranged, and may no longer end as it was cut.", "The remaining notes are on the crystal's structure and ground state.", "The crystal's relaxation began in space group P-1 with 6 atoms in the primitive cell, and ended within 0.03 Å of the higher symmetry of space group C2/m.", "In r²SCAN+rVV10, a gap as narrow as this crystal's is often half the real one, or less."]}, "run_times": {"this_property": ["The learned potential PET-OMat, first guess at the structure, which DFT may not use (6 atoms): 8 s on 4 vCPUs (Intel Xeon).", "The learned potential PET-OMat, screening and relaxations of candidate slabs, 3 runs (at most 128 atoms): from 66 s (1 face) to 3.2 min (15 faces) on 16 vCPUs (AMD EPYC), summing to 6.3 min.", "r²SCAN+rVV10 relaxation in a fixed cell, 6 runs (cell with vacuum): from 20 s (24 atoms, 24 k-points, 2 steps) to 2.9 min (42 atoms, 12 k-points, 14 steps) on 16 vCPUs, summing to 6.7 min.", "r²SCAN+rVV10 single point, 17 runs: from 7 s (6 atoms, 240 k-points) to 2.7 min (42 atoms, 75 k-points, cell with vacuum) on 16 vCPUs, summing to 14 min.", "r²SCAN+rVV10 single point with band energies, 3 runs (cell with vacuum): from 48 s (24 atoms, 40 k-points, bands at 35 k-points) to 2.0 min (42 atoms, 24 k-points, bands at 26 k-points) on 16 vCPUs (AMD EPYC), summing to 3.7 min.", "r²SCAN+rVV10 single point with band energies, 2 runs (6 atoms, bands at 1 k-point): 10 s (96 k-points) and 12 s (128 k-points) on 4 vCPUs (AMD EPYC).", "HSE06 single point with band energies (6 atoms, 96 k-points, bands at 10 k-points): 26 s on 16 vCPUs (AMD EPYC).", "HSE06 single point, 3 runs (cell with vacuum): from 61 s (18 atoms, 15 k-points) to 3.9 min (30 atoms, 10 k-points) on 16 vCPUs (AMD EPYC), summing to 6.0 min.", "Together these used 9.9 vCPU-hours.", "These runs were for 4 cuts of its faces together."]}}